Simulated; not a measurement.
{"formula": "TiNbMn2", "space_group": "P4/mmm", "property": "Bader charges", "method": {"name": "r²SCAN, with Bader's analysis of the density", "program": "our DFT code", "known_error": "In our tests on over 100 crystals, our DFT code's and VASP's mean charges of an element differed by 0.01 e in the median, and by about 0.3 e at most, in perchlorates, where our DFT code's match a calculation with all the electrons."}, "notes": ["A Bader charge is not an oxidation state: in a salt it's usually smaller, and in an alloy it also counts how the atoms share the space.", "Our own script averages the atoms' charges, and gives any maximum of the density on a bond between two like atoms of a non-metal or metalloid to those atoms.", "Electrons between the atoms, as in an electride, count as an atom's unless the density has a maximum there.", "The remaining notes are on the crystal's structure and ground state.", "r²SCAN can give a metal moments that are too large, or that the real one lacks, and can choose the wrong order."], "structure": {"cell": {"a": 3.02, "c": 6.022}, "sites": [["Ti", "1a", 0, 0, 0], ["Nb", "1b", 0, 0, 0.5], ["Mn", "2h", 0.5, 0.5, 0.2487]], "relaxed_in": "r²SCAN", "starting_structure": "a calculated one from the Open Quantum Materials Database"}, "values": {"mean_charges_e": {"Ti": 1.2, "Nb": 0.63, "Mn": -0.91}, "mean_basin_volumes_Å3": {"Ti": 10.0, "Nb": 14.3, "Mn": 15.3}}, "ground_state": {"method": "r²SCAN", "program": "our DFT code", "energy_above_hull_meV_per_atom": 50, "magnetic_order": "ferrimagnetic"}, "notes_on_the_results": {"notes": ["The remaining notes are on the crystal's structure and ground state.", "Another structure of this formula, one built by analogy with a form of TiTaMn₂, in space group Fm-3m, lies 14 meV per atom below the crystal."]}, "run_times": {"this_property": ["Our DFT code, r²SCAN single point with Bader charges (4 atoms, 3,872 k-points, spin-polarised): 2.4 min on 4 vCPUs (Intel Xeon)."]}}